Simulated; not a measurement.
{"formula": "RbTl2RhBr6", "space_group": "P2_1/c", "property": "electric field gradients and quadrupole couplings", "method": {"name": "r²SCAN+rVV10", "program": "dft", "known_error": "In our tests on 74 crystals, 83 quadrupole couplings of various elements lay typically 10% from the measured ones, and within 25% four times in five, though small ones can be far off."}, "notes": ["The gradients are for atoms at rest. Vzz is the tensor's principal value of largest size. A coupling is the size of eQVzz/h, for the isotope's tabulated quadrupole moment Q (Stone, IAEA, INDC(NDS)-0833, 2021). A site's number counts its element's sites in the structure's order.", "Spin–orbit coupling is left out, which can move the gradients at and beside Tl. In our tests it moved some heavy elements' by next to nothing, and Bi's in Bi₂Se₃ by over half.", "We haven't compared a gradient at Tl with measurement, so the known error doesn't cover it.", "The remaining notes are on the crystal's structure and ground state.", "In our tests on compounds of Rh, Ir, Pd, Pt or Au with oxygen or a halogen, the gap in r²SCAN+rVV10 was typically 30 to 50% narrower than HSE06's, which may itself be too wide."], "structure": {"cell": {"a": 7.083, "b": 8.522, "c": 12.167, "beta": 119.8}, "sites": [["Rb", "2a", 0, 0, 0], ["Tl", "4e", 0.2001, 0.0787, 0.7498], ["Rh", "2d", 0.5, 0, 0.5], ["Br", "4e", 0.1724, 0.1454, 0.4709], ["Br", "4e", 0.2833, 0.7474, 0.9145], ["Br", "4e", 0.4208, 0.0793, 0.284]], "relaxed_in": "r²SCAN+rVV10", "starting_structure": "a calculated one from the Alexandria database"}, "values": {"sites": {"Rb": {"Vzz_1e21_V_per_m2": 3.16, "asymmetry": 0.76, "isotope": "87Rb", "quadrupole_coupling_size_MHz": 10.2, "highest_NQR_line_MHz": 5.56}, "Tl": {"Vzz_1e21_V_per_m2": 3.4, "asymmetry": 0.61}, "Rh": {"Vzz_1e21_V_per_m2": 1.11, "asymmetry": 0.11}, "Br1": {"Vzz_1e21_V_per_m2": 35.0, "asymmetry": 0.18, "Vzz_axis": "towards a neighbouring Rh", "isotope": "79Br", "quadrupole_coupling_size_MHz": 261, "highest_NQR_line_MHz": 131}, "Br2": {"Vzz_1e21_V_per_m2": 39.0, "asymmetry": 0.19, "Vzz_axis": "towards a neighbouring Rh", "isotope": "79Br", "quadrupole_coupling_size_MHz": 291, "highest_NQR_line_MHz": 146}, "Br3": {"Vzz_1e21_V_per_m2": 34.6, "asymmetry": 0.35, "Vzz_axis": "towards a neighbouring Rh", "isotope": "79Br", "quadrupole_coupling_size_MHz": 258, "highest_NQR_line_MHz": 132}}}, "ground_state": {"method": "r²SCAN+rVV10", "program": "dft", "energy_above_hull_meV_per_atom": 50, "magnetic_order": "none"}, "notes_on_the_results": {"notes": ["By Löwdin's projections, Br1's p orbital along the axis of Vzz holds 1.60 electrons, and the two across it 1.87 each on average; Br2's p orbital along the axis of Vzz holds 1.57 electrons, and the two across it 1.90 each on average; Br3's p orbital along the axis of Vzz holds 1.59 electrons, and the two across it 1.87 each on average. These counts move charge from anions to cations, so they compare only between sites with like neighbours, and to about 0.03 electron. In our tests such counts followed large changes of a gradient, but not always those of about 10%."]}, "run_times": {"this_property": ["r²SCAN+rVV10 single point with electric field gradients (20 atoms, 72 k-points): 28 s on 16 vCPUs (Intel Xeon).", "r²SCAN+rVV10 single point (20 atoms, 72 k-points): 31 s on 16 vCPUs (Intel Xeon).", "Together these used 16 vCPU-minutes."]}}